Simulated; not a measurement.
{"formula": "SnO", "space_group": "P4/nmm", "property": "dilute substitutional solute", "of": {"solute": "Mg", "on_the_site_of": "Sn"}, "method": {"name": "r²SCAN+rVV10 supercell, relaxed in a fixed cell and corrected for its strain", "program": "dft", "known_error": "In pure non-magnetic metals, plain r²SCAN missed 22 measured heats of solution by 0.13 eV on average and up to 0.5, 32 changes of volume by 0.6 Å³ and up to 3.8, with transition metals' the worst, and 18 bindings with a vacancy by 0.07 eV and up to 0.2, and all three heats at saturation were 0.3 to 0.7 eV too high; no compound was checked."}, "notes": ["One atom of Mg took the place of one of Sn in a supercell of 64 atoms that repeats every 10.7 Å, and the atoms were relaxed in the fixed cell.", "No site between the atoms was calculated. Each relaxation kept its starting symmetry, so a lower form with less would have been missed. Zero-point motion and the entropy of vibrations are left out.", "The values leave out spin–orbit coupling."], "caution": "Some of these results are doubtful; see the notes after them.", "values": {"replaces": "Sn", "heat_of_solution_from_its_element_eV": -2.13, "chemical_potential_of_the_replaced_atom_for_that_heat_from_its_element_eV": 0.0, "heat_of_solution_at_saturation_eV": 1.0, "change_of_volume_Å3_per_solute_atom": -1.4, "strongest_binding_with_a_neighbouring_vacancy_eV": null}, "structure": {"origin_choice": 2, "cell": {"a": 3.794, "c": 4.767}, "sites": [["Sn", "2c", 0.25, 0.25, 0.2403], ["O", "2a", 0.75, 0.25, 0]], "relaxed_in": "r²SCAN+rVV10", "starting_structure": "a measured one from the Crystallography Open Database"}, "ground_state": {"method": "r²SCAN+rVV10", "program": "dft", "energy_above_hull_meV_per_atom": 39, "magnetic_order": "none"}, "notes_on_the_results": {"notes": ["With a vacancy of Sn at 3.65 Å, a check fails. The electrons or holes that it frees crowd the bands of so small a supercell, which can make its energy far too high. So any figure below for the binding energy is only as calculated, and doesn't count as a value.", "Its heat of solution on Sn is −2.13 eV, counted from hcp Mg (space group P6_3/mmc), so dissolving it gives off heat. That is for the growth of the host that favours the solute most, with a chemical potential, counted from the element at 0 K, of 0.00 eV for Sn, in equilibrium with solid SnO₂ from the Materials Project. At saturation the heat on Sn is 1.00 eV, with chemical potentials, counted from the elements at 0 K, of −3.13 eV for Mg and 0.00 eV for Sn, in equilibrium with elemental Sn and solid Mg₂SnO₄ from Alexandria. That heat depends on how stable solid Mg₂SnO₄ really is, for which only a predicted structure was used. The higher that is, the less dissolves there. The other elements' sites weren't calculated, and may be cheaper. The host lies 39 meV per atom above its competing phases, which set the chemical potentials. Its own atoms' are on average that much higher, and one element's may be several times that, which would shift the heats.", "Relaxing moves the nearest atoms: 4 O by 0.03 Å outwards on average. By the cell's stress and the host's bulk modulus, each atom of Mg would shrink the crystal by 1.4 Å³, or 8% of a mean atom's volume. No moment was put on the solute.", "Its binding energy with a vacancy of Sn at 3.65 Å is −0.10 eV, so they repel. There the Mg, which is on Sn, moves 0.44 Å away from the empty site. With other neighbours it is −0.28 eV for Sn at 3.53 Å, −0.41 eV for Sn at 3.79 Å and −0.43 eV for O at 2.22 Å. Each is counted from the solute and the vacancy in cells of their own, with every cell corrected for its strain. A lone vacancy takes 1.37 eV on O and 1.63 eV on Sn, in the growth for which the heat of solution is given.", "Only the neutral solute was calculated. The host's bands only touch or overlap slightly, so the real crystal may have a gap, and a charged solute may then cost less.", "The remaining notes are on the crystal's structure and ground state.", "Only estimates put some other structures of this formula higher, so one may still be lower. They rest partly on a stored DFT result in the DFT code's r²SCAN+rVV10, and partly on structures that a learned potential relaxed, and DFT didn't.", "The ground state's bands, in r²SCAN+rVV10, touch or overlap only slightly, and that functional can close a real gap."]}, "run_times": {"this_property": ["Choice of a supercell: 3 s on 16 vCPUs (AMD EPYC).", "r²SCAN+rVV10 single point, 3 runs (4 atoms, 576 k-points): 5 s each on 4 vCPUs, summing to 15 s.", "r²SCAN+rVV10 single point, 14 runs: from 34 s to 84 s (both of those: 63 atoms, 16 k-points, spin-polarised) on 16 vCPUs (AMD EPYC), summing to 13 min.", "r²SCAN+rVV10 relaxation in a fixed cell, 14 runs (16 k-points): from 28 s (64 atoms, 4 steps) to 79 s (63 atoms, 8 steps) on 16 vCPUs (AMD EPYC), summing to 11 min.", "Together these used 6.4 vCPU-hours.", "Its runs, timed or not, include those on the perfect crystal, but not any shared ones behind its elements' energies and its competing phases."]}}